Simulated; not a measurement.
{"formula": "Mn5SiB2", "space_group": "I4/mcm", "property": "surface energy and work function", "of": {"face": "(0 0 1)", "termination": "half a plane of Si, with 2 Mn at 1.18 Å beneath it as cut"}, "method": {"name": "r²SCAN on a slab", "program": "dft", "known_error": "In our r²SCAN tests on four faces of Fe and Ni, work functions were 0.25 to 1.0 eV too low, and Fe's mean surface energy matched measurement; other magnets' are untested."}, "notes": ["The slab was started in the crystal's magnetic order, and no other was tried at the face.", "The surface stress is rough: in our test on one face of a metal, it went from 0.8 to 1.9 N/m with the mesh and the thickness.", "The moments are sizes, for each element's outermost atoms, however deep those lie. Each is within a sphere whose radius is about 0.4 of its atom's shortest bond, so a change in that bond at the face changes the value by that alone.", "The cut leaves half of one plane on each side, and a face that ends in a whole plane can have very different values.", "The cut breaks 38.5 Mn–Mn (2.68 to 3.03 Å) and 32.1 Mn–Si (2.39 to 2.60 Å) bonds per nm², for the two new faces together.", "The slab is bare and stoichiometric. A learned potential (PET-OMat) chose its cut and starting positions, from which r²SCAN relaxed it. A reconstruction may have been missed, and no other thickness was tried.", "The remaining notes are on the crystal's structure and ground state.", "r²SCAN can give a metal moments that are too large, or that the real one lacks, and can choose the wrong order."], "structure": {"cell": {"a": 5.584, "c": 10.397}, "sites": [["Mn", "4c", 0, 0, 0], ["Mn", "16l", 0.1698, 0.6698, 0.1364], ["Si", "4a", 0, 0, 0.25], ["B", "8h", 0.3816, 0.8816, 0]], "relaxed_in": "r²SCAN", "starting_structure": "a calculated one from the Materials Project", "slab": {"atoms": 32, "thickness_A": 10.4, "surface_cell": {"a": 5.58, "b": 5.58, "gamma": 90.0}}}, "values": {"surface_energy_J_per_m2": 2.12, "work_function_eV": 4.6, "tensile_surface_stress_averaged_over_directions_N_per_m": 1.0, "outer_atoms_move_out_from_slab_middle_A": {"Si": 0.08}, "moment_within_spheres_of_topmost_atoms_μB": {"Mn": 3.01}, "their_moment_within_spheres_in_the_crystal_μB": {"Mn": 2.39}}, "ground_state": {"method": "r²SCAN", "program": "dft", "energy_above_hull_meV_per_atom": 28, "magnetic_order": "ferromagnetic"}, "notes_on_the_results": {"notes": ["Another cut of this face gives 2.15 J/m², as the mean of its two sides."]}, "run_times": {"this_property": ["The learned potential PET-OMat, first guess at the structure, which DFT may not use (16 atoms): 8 s on 4 vCPUs (Intel Xeon).", "The learned potential PET-OMat, screening and relaxations of candidate slabs, 3 runs (at most 96 atoms): from 1.8 min (1 face) to 4.3 min (13 faces) on 16 vCPUs (AMD EPYC), summing to 8.1 min.", "r²SCAN relaxation in a fixed cell, 3 runs (spin-polarised, cell with vacuum): from 2.8 min (32 atoms, 49 k-points, 5 steps) to 16 min (48 atoms, 36 k-points, 6 steps) on 16 vCPUs (AMD EPYC), summing to 22 min.", "r²SCAN relaxation in a fixed cell (48 atoms, 42 k-points, spin-polarised, cell with vacuum, 8 steps): 3.6 h on 32 vCPUs (Intel Xeon).", "r²SCAN single point, 7 runs (spin-polarised): from 79 s (32 atoms, 100 k-points, cell with vacuum) to 39 min (48 atoms, 90 k-points, cell with vacuum) on 16 vCPUs (AMD EPYC), summing to 72 min.", "r²SCAN relaxation in a fixed cell, with its SCF unconverged, 5 runs (spin-polarised, cell with vacuum): from 50 min (48 atoms, 42 k-points, 2 steps) to 8.6 h (96 atoms, 24 k-points) on 16 vCPUs (AMD EPYC), summing to 23 h.", "r²SCAN relaxation in a fixed cell, out of memory, 2 runs (96 atoms, spin-polarised, cell with vacuum): 8 s (24 k-points) and 8 s (18 k-points) on 32 vCPUs (AMD EPYC).", "r²SCAN relaxation in a fixed cell, unfinished (96 atoms, 28 k-points, spin-polarised, cell with vacuum): 6.4 h on 16 vCPUs (AMD EPYC).", "Together these used 613 vCPU-hours.", "These runs were for 7 cuts of its faces together."]}}